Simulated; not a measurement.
{"formula": "FeRh2", "space_group": "Cmmm", "property": "orbital make-up of the electronic states", "method": {"name": "r²SCAN, with Löwdin's projections of the states", "program": "our DFT code", "known_error": "In our tests on 61 crystals, our DFT code and VASP agreed within 0.05 eV on a centre and 1 point on a share nine times in ten, but another choice of orbitals often changes a share by 10 to 60% of itself, and typically moves a centre by 0.1 eV, or by 0.3 for an early metal's d and 0.7 for a metal's p."}, "notes": ["Our DFT code projects the states on free atoms' orbitals, made orthogonal by Löwdin's method, and our own script averages over energy, so counts and shares are approximate.", "A shell's centre is the mean energy of the middle 80% of its filled states, over all its element's atoms, and its marks are the means around their 10% and 90% points. Its count includes its share of the bonds, so a formally empty shell has one too.", "Energies are from the Fermi level, and states are counted down to −12 eV. A shell may have gaps between its marks, so its centre is a mean and needn't be a level. Weight in a distant band can pull a mark far out, and the centre too.", "Densities of states are of both spins, and are converged to about 5%, except beside narrow peaks and in dips. Those at the Fermi level are averaged over about 0.1 eV, so beside a steep edge they take in its tail.", "The rest of the states lies in shells that aren't named, such as most elements' outer s, or in no orbital, as between the atoms. Most metals' empty p shells aren't projected on, so their neighbours' counts and shares take in part of that weight.", "The remaining notes are on the crystal's structure and ground state.", "r²SCAN puts the magnetic metals Cr, Fe and Co too low in energy beside many of their compounds, so one that has been made can seem unstable, most of all where that element is among its competing phases.", "r²SCAN can give a metal moments that are too large, or that the real one lacks, and can choose the wrong order."], "values": {"filled_shells": {"Fe 3d": {"electrons_per_atom": 6.4, "centre_eV": -3.55, "lower_mark_eV": -5.4, "upper_mark_eV": -1.0}, "Rh 4d": {"electrons_per_atom": 8.3, "centre_eV": -2.9, "lower_mark_eV": -5.3, "upper_mark_eV": -0.7}}, "states_at_the_fermi_level_per_eV_per_atom": 0.92, "mean_states_per_eV_per_atom_in_ranges_from_the_fermi_level": {"−1.5 to 0 eV": 1.28, "−0.3 to 0 eV": 0.98, "0 to 0.3 eV": 0.89, "0 to 1.5 eV": 1.04}, "shares_at_the_fermi_level_percent": {"Rh 4d": 69, "Fe 3d": 20, "the rest": 11}, "states_at_the_fermi_level_per_eV_per_atom_of_its_element": {"Fe 3d": 0.55, "Rh 4d": 0.95}}, "structure": {"cell": {"a": 3.804, "b": 11.499, "c": 3.674}, "sites": [["Fe", "4i", 0, 0.3372, 0], ["Rh", "2a", 0, 0, 0], ["Rh", "2c", 0.5, 0, 0.5], ["Rh", "4j", 0, 0.1672, 0.5]], "relaxed_in": "r²SCAN", "starting_structure": "a calculated one from the Alexandria database"}, "ground_state": {"method": "r²SCAN", "program": "our DFT code", "energy_above_hull_meV_per_atom": 60, "magnetic_order": "antiferromagnetic"}, "notes_on_the_results": {"notes": ["Within 1.5 eV of the Fermi level the density of states, per eV and atom and averaged over about 0.1 eV, is highest (1.72) at −1.05 eV. Within 1.5 eV of the Fermi level it is lowest (0.80) at +0.50 eV."]}, "run_times": {"this_property": ["Our DFT code, r²SCAN single point with density of states (12 atoms, 270 k-points, 1,836-point k-mesh for the density of states, spin-polarised): 49 s on 16 vCPUs (AMD EPYC)."]}}